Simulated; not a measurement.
{"formula": "GaAs", "space_group": "F-43m", "property": "point defect", "of": {"defect": "Ge on As's site"}, "method": {"name": "HSE06 supercell at one k-point, with the atoms relaxed from where r²SCAN left them after a search in PBEsol, and corrected for its size, with r²SCAN's changes of energy in a larger supercell of 128 atoms", "program": "VASP 6.6.1, with our DFT code for the band gap and the permittivities, our DFT code for the step to the valence-band top, and pydefect 0.10.1 for the correction", "known_error": "Only two deep acceptors' levels were checked, which were 0.06 and 0.13 eV deeper than measured; those tests had no larger supercell and no relaxation in the hybrid. Any check of this hybrid's levels against measurement, here or in the notes, used r²SCAN's step from the supercell's highest filled level to the valence-band top. None was repeated with the hybrid's own step, which is used here. That step is calculated in our DFT code, and is taken to be the same in VASP."}, "notes": ["Charges from +1 to −1 were calculated, in a supercell of 54 atoms whose images lie 12.0 Å apart. There, at one mean-value k-point, away from Γ, VASP relaxed seven defect structures with PBEsol, and then, with r²SCAN, the best at each charge that the defect held. A relaxation stops, often at its first step in the second functional, once it is predicted to gain under 4 meV more in the first or 8 meV in the second, and that gain is counted. One that runs out of steps may have up to 50 meV left. The size correction (after Kumagai and Oba) uses a static permittivity of 13.6.", "Only the nearest neighbours are listed, so longer bonds may be left out."], "caution": "Some of these results are doubtful; see the notes after them.", "values": {"host_band_gap_eV": 1.35, "stable_charges": [0, -1], "further_charges_may_be_stable": true, "transition_levels": [{"charges": "0/-1", "above_valence_band_eV": null, "below_conduction_band_eV": null}]}, "structure": {"cell": {"a": 5.666}, "sites": [["Ga", "4a", 0, 0, 0], ["As", "4c", 0.25, 0.25, 0.25]], "relaxed_in": "r²SCAN", "starting_structure": "a measured one from the Crystallography Open Database"}, "ground_state": {"method": "r²SCAN", "program": "our DFT code", "energy_above_hull_meV_per_atom": 0, "magnetic_order": "none"}, "notes_on_the_results": {"notes": ["VASP then relaxed the perfect cell and three of the defect's structures in HSE06, on the same lattice. The perfect cell's atoms hardly moved. The valence-band top is the perfect cell's highest level, moved by HSE06's own step from its k-point to the true top, and the gap of 1.4 eV is HSE06's by our DFT code. The step from the perfect cell's highest filled level to the valence-band top is 0.21 eV, by two HSE06 runs in our DFT code on r²SCAN's structures: the perfect supercell at its one k-point, and the crystal's own cell on a k-mesh. Having only one k-point shifts that level, usually downwards through the exact exchange, and counting the step from it cancels that error.", "A carrier is widely spread in the hybrid. In so small a cell its exchange with itself and the size correction then make its level too deep, so that isn't settled. In our tests such acceptors came out 0.15 to 0.35 eV deeper than measured.", "A charge of +1 isn't counted, since its last carriers are probably the band's own, which only so small a cell holds near the defect.", "With r²SCAN, VASP also relaxed the states that are stable or nearly so in a larger supercell, of 128 atoms whose images lie 16.0 Å apart, and corrected them likewise. That changed their energies by +0.02 eV at +1, +0.04 eV at 0 and 0.00 eV at −1. HSE06 wasn't run in that cell, and its energies at those charges are given the same changes.", "As the Fermi level rises through the gap, the defect's charge seems to go from +1 to 0, then −1. (+1/0) isn't settled, and came out 0.01 eV above the valence-band top and 1.34 eV below the conduction-band bottom. (0/−1) isn't settled, and came out 0.19 eV above the valence-band top and 1.16 eV below the conduction-band bottom.", "Counting from the valence-band top, the study from r²SCAN's energies, in the same gap, has (0/−1) at 0.12 eV.", "At a charge of −1, it has 4 Ga at 2.39 Å, where As had 4 Ga at 2.45 Å. At a charge of 0, with one unpaired electron and 35% of the atoms' spin on one Ge and two As, it has 4 Ga at 2.40 to 2.45 Å, where As had 4 Ga at 2.45 Å. At a charge of +1, it has 4 Ga at 2.40 to 2.48 Å, where As had 4 Ga at 2.45 Å.", "The defect's own relaxation in HSE06 gained 0.01 eV at +1, 0.01 eV at 0 and 0.00 eV at −1. At a charge of +1 and 0 a carrier has a wide orbital, which in so small a cell gains up to 0.11 eV too much by exchange with itself, so it may be bound that much less.", "The following capture's numbers are only for information, and aren't settled, since its level isn't. At a charge of 0 the defect can capture an electron from the conduction-band bottom, which frees 1.16 eV. The atoms then move, by 1.2 amu^½ Å in mass-weighted distance, and give 0.11 eV to phonons, so the emission peaks at 1.05 eV. Of that relaxation, 0.03 eV is the correction for the cell's size, mostly for the ions' polarisation beyond it. The motion and its forces are only those within the cell. They relax too little within the cell for the phonons' energy to be told from noise, but by a classical estimate the band is 0.18 eV wide at half its height at 300 K. As it came, that energy is 29 meV, for a Huang–Rhys factor of 3.8, which is only for information. The two states' parabolas cross 2.5 eV up, which is the classical barrier to capture without light. Any error in HSE06's gap passes into these energies.", "The remaining notes are on the crystal's structure and ground state.", "At its size, the gap in r²SCAN is typically 20 to 40% too narrow, by our tests, and can be under half the real one."]}, "run_times": {"this_property": ["Our DFT code, r²SCAN single point (2 atoms, 6×6×6 k-mesh): 3 s on 4 vCPUs (AMD EPYC).", "Our DFT code, HSE06 single point with band energies (2 atoms, 7×7×7 k-mesh, bands at 1 k-point): 8 s on 16 vCPUs (AMD EPYC).", "Our DFT code, r²SCAN single point with band energies (2 atoms, 7×7×7 k-mesh, bands at 4 k-points): 4 s on 4 vCPUs (AMD EPYC).", "Our DFT code, r²SCAN DFPT Γ-point phonons, permittivity and Born charges with their ground state (2 atoms, 8×8×8 k-mesh, 8×8×8 k-mesh for the density and further k-points of its own for the field's response): 16 s on 4 vCPUs (Intel Xeon).", "pydefect, finite-size charge corrections, 16 runs: 2 s each on 4 vCPUs (AMD EPYC), summing to 32 s.", "Our DFT code, HSE06 single point of the perfect supercell for the step to the valence-band top (54 atoms, 1 k-point): 38 s on 16 vCPUs (Intel Xeon).", "Our DFT code, HSE06 single point with band edges for the step to the valence-band top (2 atoms, 576 k-points): 17 s on 16 vCPUs (Intel Xeon).", "Its runs, timed or not, include those on the perfect crystal, and the semilocal search for the defect's structures."]}}